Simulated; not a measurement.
{"formula": "Tl4LaF7", "space_group": "C2/m", "property": "one free layer's structure and bands, and the energy to peel it off the crystal", "method": {"name": "r²SCAN+rVV10, with HSE06 for the gap that is marked so", "program": "dft", "known_error": "In our tests its exfoliation energies lay within the wide scatter of measurements for three crystals and 35% under the one measurement for a fourth, the gaps of 11 monolayers were on average a fifth narrower than tunnelling spectra give on a substrate (which itself narrows them), and the ionisation energies of three dichalcogenides were within 0.15 eV of the usual values on a substrate, so that with the narrow gaps their affinities came out 0.4 to 0.6 eV too large, while wide-gap BN's ionisation energy was 1.5 eV too small. Those tests were all without HSE06."}, "notes": ["Energies are for each Å² that the layer has in the crystal.", "Here k is in the reciprocal vectors of the layer's cell.", "The layer's other figures leave out spin–orbit coupling.", "The layer was relaxed with about 14 Å of vacuum between its images, keeping its symmetry, and wasn't tested for distortions or unstable vibrations. Its cell is converged to about 0.3% by its stress, with any steps made between relaxations in fixed cells.", "The space group and the ground state are the bulk crystal's, as are the sizes of the errors in the later notes, though their warnings about the method hold for the layer too.", "The remaining notes are on the crystal's structure and ground state.", "Without spin–orbit coupling, the gap in r²SCAN+rVV10 of a halide of Tl or Pb is typically about 10% too narrow.", "With spin–orbit coupling a gap in r²SCAN+rVV10 is usually too narrow, so it needn't be nearer the real one than the gap without."], "caution": "Some of these results are doubtful; see the notes after them.", "structure": {"free_layer": {"layer_group_in_its_standard_setting": "c2/m11", "cell": {"a": 4.607, "b": 8.06, "gamma": 106.61}, "columns": ["element", "x", "y", "height_Å"], "atoms": [["Tl", 0.8809, 0.7617, -2.962], ["Tl", 0.2147, 0.4294, -1.482], ["Tl", 0.7853, 0.5706, 1.482], ["Tl", 0.1191, 0.2383, 2.962], ["La", 0.5, 0.0, 0.0], ["F", 0.4285, 0.8571, -2.091], ["F", 0.6271, 0.2542, -1.196], ["F", 0.8181, 0.6361, -0.838], ["F", 0.0, 0.0, 0.0], ["F", 0.1819, 0.3639, 0.838], ["F", 0.3729, 0.7458, 1.196], ["F", 0.5715, 0.1429, 2.091]], "relaxed_in": "r²SCAN+rVV10"}, "bulk_crystal": {"cell": {"a": 16.708, "b": 4.69, "c": 6.358, "beta": 101.82}, "sites": [["Tl", "4i", 0.259, 0, 0.7565], ["Tl", "4i", 0.4012, 0, 0.445], ["La", "2a", 0, 0, 0], ["F", "2b", 0, 0.5, 0], ["F", "4i", 0.0969, 0, 0.7806], ["F", "4i", 0.1042, 0, 0.3004], ["F", "4i", 0.2844, 0, 0.1399]], "relaxed_in": "r²SCAN+rVV10", "starting_structure": "a calculated one from the Alexandria database"}}, "values": {"exfoliation_energy_meV_per_Å2": 18.8, "exfoliation_energy_meV_per_atom": 61, "exfoliation_energy_without_relaxing_the_layer_meV_per_Å2": 40.9, "layer_band_gap_eV": 4.17, "layer_gap_is_direct": false, "layer_least_direct_gap_eV": 4.47, "layer_valence_top_at": "a point near k = (0.44, −0.22)", "layer_conduction_bottom_at": "a point near k = (0, 0.19)", "layer_band_gap_hse06_eV": 4.68, "layer_band_gap_with_spin_orbit_eV": 4.03, "layer_ionisation_energy_eV": 5.95, "layer_electron_affinity_eV": 1.78, "layer_magnetic_order": "none", "layer_thickness_between_outermost_nuclei_Å": 5.92, "layer_strain_when_freed_percent": {"least": -7.5, "greatest": -1.8}, "layer_spacing_in_the_crystal_Å": 6.22, "shortest_contact_between_layers_Å": 2.86}, "ground_state": {"method": "r²SCAN+rVV10", "program": "dft", "energy_above_hull_meV_per_atom": 132, "magnetic_order": "none"}, "notes_on_the_results": {"notes": ["The layer changes its shape when it's freed, with atoms moving by up to 1.0 Å.", "Where the edges lie is less sure than the gap, since other valleys may come close.", "In HSE06, by the DFT code, at the same positions and without spin–orbit coupling, the layer's gap is 4.68 eV, indirect by 0.35 eV. The crystal's gap in HSE06 is 3.46 eV.", "In the DFT code's r²SCAN+rVV10, the layer's gap is 4.03 eV with spin–orbit coupling and 4.17 eV without.", "The shortest contact between the crystal's layers is Tl–F, which may be partly a chemical bond, unlike those in the van der Waals crystals of our tests.", "The remaining notes are on the crystal's structure and ground state.", "The crystal's relaxation moved far from the starting structure."]}, "run_times": {"this_property": ["r²SCAN+rVV10 single point, 6 runs (12 atoms): from 12 s (75 k-points) to 18 s (15 k-points, cell with vacuum) on 4 vCPUs (Intel Xeon), summing to 87 s.", "r²SCAN+rVV10 single point, 6 runs (12 atoms, 75 k-points): 5 to 10 s each on 16 vCPUs (Intel Xeon), summing to 47 s.", "r²SCAN+rVV10 relaxation in a fixed cell, 8 runs (12 atoms, 15 k-points, cell with vacuum): from 9 s to 20 s (both of those: 8 steps) on 16 vCPUs, summing to 1.7 min.", "r²SCAN+rVV10 single point with band energies, 4 runs (12 atoms, 15 k-points, cell with vacuum): from 9 s (bands at 21 k-points) to 27 s (bands at 61 k-points) on 16 vCPUs (Intel Xeon), summing to 62 s.", "HSE06 single point with band energies (12 atoms, 12 k-points, bands at 4 k-points, cell with vacuum): 26 s on 32 vCPUs (Intel Xeon).", "HSE06 single point with band energies (12 atoms, 30 k-points, bands at 4 k-points): 16 s on 16 vCPUs (Intel Xeon).", "r²SCAN+rVV10+SOC single point with band energies, 2 runs (12 atoms, 12 k-points, cell with vacuum): 18 s (bands at 14 k-points) and 32 s (with a search for the band edges over many further k-points) on 16 vCPUs (Intel Xeon).", "Together these used 93 vCPU-minutes."]}}